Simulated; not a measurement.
{"formula": "C10H15NO", "space_group": "P2_1", "property": "Bader charges", "method": {"name": "r²SCAN+rVV10, with Bader's analysis of an all-electron density by linearised augmented plane waves (LAPW), on the structure that was relaxed by PAW", "program": "dft", "known_error": "We give no figure for the error by LAPW, which is used since the crystal has a C–C bond under 1.3 Å. How the electrons of a short C–C bond, triple or double, are divided between its two carbons is sensitive to the method and the basis, so those carbons' own charges are less sure than an element's mean."}, "notes": ["Sites are numbered by element in the order of the structure's list, and are given only where an element's atoms differ by 0.05 e or more.", "A Bader charge is not an oxidation state: in a salt it's usually smaller, and in an alloy it also counts how the atoms share the space.", "Our own script averages the atoms' charges, and gives any maximum of the density on a bond between two like atoms of a non-metal or metalloid to those atoms.", "The remaining notes are on the crystal's structure and ground state.", "In a crystal of molecules, the gap in r²SCAN+rVV10 was typically 35 to 45% narrower than by G₀W₀ in our tests."], "caution": "The crystal's structure or ground state is in some doubt; see the notes after the results.", "structure": {"cell": {"a": 6.5, "b": 7.009, "c": 9.467, "beta": 94.16}, "sites": [["C", "2a", 0.0502, 0, 0.3054], ["C", "2a", 0.0429, 0.4179, 0.8346], ["C", "2a", 0.1249, 0.5965, 0.6189], ["C", "2a", 0.1584, 0.5808, 0.9168], ["C", "2a", 0.1974, 0.261, 0.8056], ["C", "2a", 0.2235, 0.5277, 0.0612], ["C", "2a", 0.2782, 0.4824, 0.1812], ["C", "2a", 0.3345, 0.236, 0.5669], ["C", "2a", 0.3446, 0.6389, 0.8297], ["C", "2a", 0.3567, 0.3416, 0.7067], ["H", "2a", 0.0797, 0.8631, 0.1041], ["H", "2a", 0.0517, 0.7018, 0.9193], ["H", "2a", 0.1234, 0.8857, 0.3697], ["H", "2a", 0.1113, 0.7522, 0.6211], ["H", "2a", 0.1714, 0.1027, 0.2855], ["H", "2a", 0.1241, 0.5551, 0.5076], ["H", "2a", 0.1148, 0.1397, 0.7556], ["H", "2a", 0.1739, 0.248, 0.5234], ["H", "2a", 0.274, 0.2093, 0.905], ["H", "2a", 0.3309, 0.4395, 0.2867], ["H", "2a", 0.35, 0.7938, 0.8178], ["H", "2a", 0.3632, 0.0845, 0.5886], ["H", "2a", 0.4902, 0.5936, 0.8845], ["H", "2a", 0.5141, 0.3218, 0.7534], ["H", "2a", 0.4761, 0.6941, 0.5844], ["O", "2a", 0.4701, 0.3047, 0.4684], ["N", "2a", 0.3288, 0.5506, 0.689]], "relaxed_in": "r²SCAN+rVV10", "starting_structure": "a measured one from the Crystallography Open Database"}, "values": {"mean_charges_e": {"C": 0.14, "H": 0.06, "O": -1.21, "N": -1.02}, "charges_of_unlike_sites_e": {"C1": 0.03, "C2": 0.08, "C3": 0.34, "C4": 0.1, "C5": 0.02, "C6": -0.43, "C7": -0.03, "C8": 0.56, "C9": 0.36, "C10": 0.34, "H1": 0.0, "H2": 0.03, "H3": 0.0, "H4": -0.01, "H5": 0.0, "H6": 0.0, "H7": -0.01, "H8": -0.03, "H9": -0.01, "H10": 0.22, "H11": 0.01, "H12": 0.03, "H13": 0.01, "H14": 0.01, "H15": 0.61}, "mean_basin_volumes_Å3": {"C": 9.1, "H": 6.4, "O": 15.9, "N": 9.7}}, "ground_state": {"method": "r²SCAN+rVV10", "program": "dft", "energy_above_hull_meV_per_atom": 213, "magnetic_order": "none"}, "notes_on_the_results": {"notes": ["The remaining notes are on the crystal's structure and ground state.", "Its volume ends 9% smaller and its cell's a ends 7% shorter than in the measured structure from which it began. The calculation leaves out thermal and zero-point expansion."]}, "run_times": {"this_property": ["r²SCAN+rVV10 all-electron LAPW single point with Bader charges (54 atoms, 96 k-points): 4.5 min on 16 vCPUs (Intel Xeon)."]}}